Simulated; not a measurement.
{"formula": "CaGaAl", "space_group": "P-6m2", "property": "Bader charges", "method": {"name": "r²SCAN, with Bader's analysis of the density", "program": "our DFT code", "known_error": "In our tests on over 100 crystals, our DFT code's and VASP's mean charges of an element differed by 0.01 e in the median, and by about 0.3 e at most, in perchlorates, where our DFT code's match a calculation with all the electrons."}, "notes": ["A Bader charge is not an oxidation state: in a salt it's usually smaller, and in an alloy it also counts how the atoms share the space.", "Our own script averages the atoms' charges, and gives any maximum of the density on a bond between two like atoms of a non-metal or metalloid to those atoms.", "Electrons between the atoms, as in an electride, count as an atom's unless the density has a maximum there."], "structure": {"cell": {"a": 4.402, "c": 4.073}, "sites": [["Ca", "1a", 0, 0, 0], ["Ga", "1d", "1/3", "2/3", 0.5], ["Al", "1f", "2/3", "1/3", 0.5]], "relaxed_in": "r²SCAN", "starting_structure": "a calculated one from the Alexandria database"}, "values": {"mean_charges_e": {"Ca": 1.36, "Ga": -2.01, "Al": 0.65}, "mean_basin_volumes_Å3": {"Ca": 14.7, "Ga": 35.0, "Al": 18.6}}, "ground_state": {"method": "r²SCAN", "program": "our DFT code", "energy_above_hull_meV_per_atom": 41, "magnetic_order": "none"}, "notes_on_the_results": {"notes": ["The remaining notes are on the crystal's structure and ground state.", "Another structure of this formula, one from Alexandria in space group Pnma, lies 40 meV per atom below the crystal."]}, "run_times": {"this_property": ["Our DFT code, r²SCAN single point with Bader charges (3 atoms, 3,825 k-points): 19 s on 4 vCPUs (Intel Xeon)."]}}